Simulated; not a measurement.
{"formula": "Ga3AlN4", "space_group": "P-43m", "property": "effective masses", "method": {"name": "r²SCAN without spin–orbit coupling or phonons, as the bare bands' conductivity masses, averaged over each edge's carriers at 300 K", "program": "The DFT code and BoltzTraP2 26.3.1", "known_error": "In our tests against HSE06 with spin–orbit coupling, r²SCAN's mean masses were 8% off for the electrons of 12 semiconductors and 13% off for the holes of nine, which were mostly too light."}, "notes": ["The distance to the next band is the least at one k-point, among the states within 0.1 eV of the edge.", "The remaining notes are on the crystal's structure and ground state.", "The gap in r²SCAN is typically 20 to 30% too narrow, by our tests."], "values": {"electron_mass_mₑ": 0.23, "electron_density_of_states_mass_mₑ": 0.23, "effective_density_of_conduction_states_at_300_K_per_cm3": 2.7e+18, "conduction_bottom_at": "Γ", "distance_to_the_next_conduction_band_eV": 1.05, "hole_mass_mₑ": 1.1, "hole_density_of_states_mass_mₑ": 4.4, "effective_density_of_valence_states_at_300_K_per_cm3": 2.3e+20, "valence_top_at": "Γ", "distance_to_the_next_valence_band_eV": 0.0}, "structure": {"cell": {"a": 4.466}, "sites": [["Ga", "3c", 0, 0.5, 0.5], ["Al", "1a", 0, 0, 0], ["N", "4e", 0.2447, 0.2447, 0.2447]], "relaxed_in": "r²SCAN", "starting_structure": "a calculated one from the Open Quantum Materials Database"}, "ground_state": {"method": "r²SCAN", "program": "dft", "energy_above_hull_meV_per_atom": 12, "magnetic_order": "none"}, "notes_on_the_results": {"notes": ["Three bands meet at the valence top.", "The remaining notes are on the crystal's structure and ground state.", "Another structure of this formula, one from the Materials Project in space group Pm, lies 8 meV per atom below the crystal."]}, "run_times": {"this_property": ["r²SCAN single point with band energies, 6 runs (8 atoms, 5×5×5 k-mesh): from 5 s (bands at 218 k-points) to 16 s (bands at 320 k-points) on 4 vCPUs, summing to 61 s.", "BoltzTraP2, band interpolation and Boltzmann transport (8 atoms, 4 bands, 404 irreducible k-points): 25 s on 4 vCPUs (AMD EPYC).", "Together these used 5.7 vCPU-minutes."]}}